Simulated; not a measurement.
{"series": "Responses to fields and strains: ZrO2 with 2 Sr on cation sites and 2 anion vacancies, in a cell of 32 formula units, stress-free", "what_changes": "the dopants' arrangement", "about": "These values are gathered from the members' own records, and the series may have further members that aren't given here. A pair of members is compared in the methods that have both. The methods disagree on it if two put it in opposite orders, each by more than any stated margin, and it's otherwise too close to tell if one is within that margin. Signs are counted likewise. A percentage is null where the mean size is within the margin. Agreement between methods doesn't show that they're right.", "quantities": [{"quantity": "the polar phase's mean static permittivity", "methods_and_checks": ["DFT, for one domain at 0 K, from structures that the learned potential PET-MAD proposed. Each functional has its own relaxations. Against measurements, the static permittivity of stress-free cells in r²SCAN+rVV10 had errors of −31 to +145% (8 values) in HfO2 and its alloys and −11 to +27% (6 values) in ZrO2 and its alloys."], "members": [{"member": "in quasi-random arrangement 1", "r²SCAN+rVV10": 25.5, "r²SCAN": 26.6, "PBEsol": 26.8, "LDA": 25.2, "HSE06": 26.0}, {"member": "in quasi-random arrangement 2", "note": "In every method the polar cell lies 31 to 33% of the way from the pure phase to the tetragonal phase, so its piezoelectric constants can be far from an undistorted one's.", "r²SCAN+rVV10": 32.0, "r²SCAN": 32.5, "PBEsol": 34.9, "HSE06": 30.1}, {"member": "in quasi-random arrangement 3", "r²SCAN+rVV10": 25.3, "r²SCAN": 26.2, "PBEsol": 26.7, "LDA": 25.1, "HSE06": 25.5}, {"member": "filling adjacent cation planes in turn, normal to the polar phase's b axis", "r²SCAN+rVV10": 25.1, "r²SCAN": 26.3, "PBEsol": 26.5, "LDA": 24.6, "HSE06": 25.8}, {"member": "filling adjacent cation planes in turn, normal to the polar phase's c axis", "r²SCAN+rVV10": 27.5, "r²SCAN": 28.0, "PBEsol": 28.9, "LDA": 27.7, "HSE06": 26.9}], "agreement": {"margin": 0.3, "all methods": {"on_each_member's_sign": {"agree": 5, "disagree": 0}, "on_each_pair's_order": {"agree": 7, "disagree": 0, "too_close_to_tell": 3}}, "r²SCAN against r²SCAN+rVV10": {"on_each_member's_sign": {"agree": 5, "disagree": 0}, "on_each_pair's_order": {"agree": 7, "disagree": 0, "too_close_to_tell": 3}, "mean_difference": 0.84, "mean_absolute_difference_as_percent_of_the_mean_size": 3.1, "mean_absolute_difference_in_changes_between_members_as_percent_of_their_mean_size": 12.5}, "PBEsol against r²SCAN+rVV10": {"on_each_member's_sign": {"agree": 5, "disagree": 0}, "on_each_pair's_order": {"agree": 7, "disagree": 0, "too_close_to_tell": 3}, "mean_difference": 1.68, "mean_absolute_difference_as_percent_of_the_mean_size": 6.2, "mean_absolute_difference_in_changes_between_members_as_percent_of_their_mean_size": 20.0}, "HSE06 against r²SCAN+rVV10": {"on_each_member's_sign": {"agree": 5, "disagree": 0}, "on_each_pair's_order": {"agree": 7, "disagree": 0, "too_close_to_tell": 3}, "mean_difference": -0.22, "mean_absolute_difference_as_percent_of_the_mean_size": 2.9, "mean_absolute_difference_in_changes_between_members_as_percent_of_their_mean_size": 39.4}, "LDA against r²SCAN+rVV10": {"on_each_member's_sign": {"agree": 4, "disagree": 0}, "on_each_pair's_order": {"agree": 4, "disagree": 0, "too_close_to_tell": 2}, "mean_difference": -0.2, "mean_absolute_difference_as_percent_of_the_mean_size": 1.2, "mean_absolute_difference_in_changes_between_members_as_percent_of_their_mean_size": 29.7}}}, {"quantity": "the polar phase's e33, in C/m²", "methods_and_checks": ["DFT, for one domain at 0 K, from structures that the learned potential PET-MAD proposed. Each functional has its own relaxations. Signs are for an axis along the polarisation, as counted from the fluorite structure. This quantity wasn't checked against measurements in HfO2 or ZrO2."], "members": [{"member": "in quasi-random arrangement 1", "r²SCAN": -1.37, "PBEsol": -1.45, "LDA": -1.73, "HSE06": -1.29}, {"member": "in quasi-random arrangement 2", "note": "In every method the polar cell lies 31 to 33% of the way from the pure phase to the tetragonal phase, so its piezoelectric constants can be far from an undistorted one's.", "r²SCAN": -0.42, "PBEsol": -0.74, "HSE06": -0.33}, {"member": "in quasi-random arrangement 3", "r²SCAN": -1.25, "PBEsol": -1.37, "LDA": -1.64}, {"member": "filling adjacent cation planes in turn, normal to the polar phase's b axis", "r²SCAN": -1.15, "PBEsol": -1.16, "LDA": -1.23, "HSE06": -1.23}, {"member": "filling adjacent cation planes in turn, normal to the polar phase's c axis", "r²SCAN": -0.96, "PBEsol": -1.05, "LDA": -1.22, "HSE06": -0.8}]}, {"quantity": "the polar phase's d33 with its plane clamped, in pm/V", "methods_and_checks": ["DFT, for one domain at 0 K, from structures that the learned potential PET-MAD proposed. Each functional has its own relaxations. Signs are for an axis along the polarisation, as counted from the fluorite structure. This quantity wasn't checked against measurements in HfO2 or ZrO2."], "members": [{"member": "in quasi-random arrangement 1", "r²SCAN": -4.06, "PBEsol": -4.42, "LDA": -5.04, "HSE06": -3.69}, {"member": "in quasi-random arrangement 2", "note": "In every method the polar cell lies 31 to 33% of the way from the pure phase to the tetragonal phase, so its piezoelectric constants can be far from an undistorted one's. The polar phase's softest strain has a modulus of 49 GPa in r²SCAN+rVV10, 47 GPa in r²SCAN, 27 GPa in PBEsol and 54 GPa in HSE06, so the constants d that involve it are uncertain.", "r²SCAN": -1.39, "PBEsol": -3.05, "HSE06": -0.99}, {"member": "in quasi-random arrangement 3", "r²SCAN": -3.73, "PBEsol": -4.24, "LDA": -4.9, "HSE06": -3.39}, {"member": "filling adjacent cation planes in turn, normal to the polar phase's b axis", "r²SCAN": -3.24, "PBEsol": -3.35, "LDA": -3.39, "HSE06": -3.38}, {"member": "filling adjacent cation planes in turn, normal to the polar phase's c axis", "r²SCAN": -2.67, "PBEsol": -3.05, "LDA": -3.37, "HSE06": -2.12}]}, {"quantity": "the tetragonal phase's mean static permittivity", "methods_and_checks": ["DFT, for one domain at 0 K, from structures that the learned potential PET-MAD proposed. Each functional has its own relaxations. Against measurements, the static permittivity of stress-free cells in r²SCAN+rVV10 had errors of −31 to +145% (8 values) in HfO2 and its alloys and −11 to +27% (6 values) in ZrO2 and its alloys."], "members": [{"member": "in quasi-random arrangement 1", "r²SCAN+rVV10": 49.8, "r²SCAN": 70.9, "PBEsol": 52.1, "LDA": 38.2, "HSE06": 83.0}, {"member": "in quasi-random arrangement 2", "note": "In r²SCAN and HSE06 the tetragonal cell has distorted with the cell's own period, and only 53 to 71% of the Hf and Zr that could have eight bonds keep them. That can halve its permittivity. The other methods are in a less distorted form. The tetragonal phase's atoms moved further after its cell was relaxed, which leaves a stress of 0.5 GPa in r²SCAN.", "r²SCAN+rVV10": 56.0, "r²SCAN": 49.0, "PBEsol": 65.8, "LDA": 43.0, "HSE06": 41.4}, {"member": "in quasi-random arrangement 3", "note": "In r²SCAN+rVV10 it's nearer to the cubic phase than to the tetragonal one. In r²SCAN+rVV10, r²SCAN, PBEsol and HSE06 the tetragonal cell has distorted with the cell's own period, and only 62 to 71% of the Hf and Zr that could have eight bonds keep them. That can halve its permittivity. The other methods are in a less distorted form.", "r²SCAN+rVV10": 34.6, "r²SCAN": 35.9, "PBEsol": 37.9, "LDA": 33.6, "HSE06": 34.6}, {"member": "filling adjacent cation planes in turn, normal to the polar phase's b axis", "r²SCAN+rVV10": 33.9, "r²SCAN": 36.5, "PBEsol": 36.9, "LDA": 32.9, "HSE06": 36.4}, {"member": "filling adjacent cation planes in turn, normal to the polar phase's c axis", "note": "In every method the tetragonal cell has distorted with the cell's own period, and only 40 to 49% of the Hf and Zr that could have eight bonds keep them. That can halve its permittivity.", "r²SCAN+rVV10": 31.5, "r²SCAN": 32.9, "PBEsol": 32.9, "LDA": 30.4, "HSE06": 31.9}], "agreement": {"margin": 0.4, "all methods": {"on_each_member's_sign": {"agree": 5, "disagree": 0}, "on_each_pair's_order": {"agree": 8, "disagree": 2}}, "r²SCAN against r²SCAN+rVV10": {"on_each_member's_sign": {"agree": 5, "disagree": 0}, "on_each_pair's_order": {"agree": 8, "disagree": 2}, "mean_difference": 3.88, "mean_absolute_difference_as_percent_of_the_mean_size": 16.2, "mean_absolute_difference_in_changes_between_members_as_percent_of_their_mean_size": 88.6}, "PBEsol against r²SCAN+rVV10": {"on_each_member's_sign": {"agree": 5, "disagree": 0}, "on_each_pair's_order": {"agree": 10, "disagree": 0}, "mean_difference": 3.96, "mean_absolute_difference_as_percent_of_the_mean_size": 9.6, "mean_absolute_difference_in_changes_between_members_as_percent_of_their_mean_size": 27.4}, "LDA against r²SCAN+rVV10": {"on_each_member's_sign": {"agree": 5, "disagree": 0}, "on_each_pair's_order": {"agree": 10, "disagree": 0}, "mean_difference": -5.54, "mean_absolute_difference_as_percent_of_the_mean_size": 13.5, "mean_absolute_difference_in_changes_between_members_as_percent_of_their_mean_size": 53.3}, "HSE06 against r²SCAN+rVV10": {"on_each_member's_sign": {"agree": 5, "disagree": 0}, "on_each_pair's_order": {"agree": 8, "disagree": 2}, "mean_difference": 4.3, "mean_absolute_difference_as_percent_of_the_mean_size": 24.6, "mean_absolute_difference_in_changes_between_members_as_percent_of_their_mean_size": 151.2}}}, {"quantity": "the monoclinic phase's mean static permittivity", "methods_and_checks": ["DFT, for one domain at 0 K, from structures that the learned potential PET-MAD proposed. Each functional has its own relaxations. Against measurements, the static permittivity of stress-free cells in r²SCAN+rVV10 had errors of −31 to +145% (8 values) in HfO2 and its alloys and −11 to +27% (6 values) in ZrO2 and its alloys."], "members": [{"member": "in quasi-random arrangement 1", "r²SCAN+rVV10": 20.8, "r²SCAN": 21.0, "PBEsol": 21.3, "LDA": 19.7, "HSE06": 20.2}, {"member": "in quasi-random arrangement 2", "r²SCAN+rVV10": 19.6, "r²SCAN": 20.1, "PBEsol": 20.6, "LDA": 19.3, "HSE06": 19.4}, {"member": "in quasi-random arrangement 3", "r²SCAN+rVV10": 20.1, "r²SCAN": 20.6, "PBEsol": 20.9, "LDA": 19.6, "HSE06": 19.8}, {"member": "filling adjacent cation planes in turn, normal to the polar phase's b axis", "r²SCAN+rVV10": 20.0, "r²SCAN": 20.5, "PBEsol": 20.8, "LDA": 19.5, "HSE06": 19.8}, {"member": "filling adjacent cation planes in turn, normal to the polar phase's c axis", "r²SCAN+rVV10": 19.4, "r²SCAN": 19.9, "PBEsol": 20.4, "LDA": 19.1, "HSE06": 19.2}], "agreement": {"margin": 0.2, "all methods": {"on_each_member's_sign": {"agree": 5, "disagree": 0}, "on_each_pair's_order": {"agree": 5, "disagree": 0, "too_close_to_tell": 5}}, "r²SCAN against r²SCAN+rVV10": {"on_each_member's_sign": {"agree": 5, "disagree": 0}, "on_each_pair's_order": {"agree": 8, "disagree": 0, "too_close_to_tell": 2}, "mean_difference": 0.44, "mean_absolute_difference_as_percent_of_the_mean_size": 2.2, "mean_absolute_difference_in_changes_between_members_as_percent_of_their_mean_size": 18.2}, "PBEsol against r²SCAN+rVV10": {"on_each_member's_sign": {"agree": 5, "disagree": 0}, "on_each_pair's_order": {"agree": 7, "disagree": 0, "too_close_to_tell": 3}, "mean_difference": 0.82, "mean_absolute_difference_as_percent_of_the_mean_size": 4.1, "mean_absolute_difference_in_changes_between_members_as_percent_of_their_mean_size": 36.4}, "LDA against r²SCAN+rVV10": {"on_each_member's_sign": {"agree": 5, "disagree": 0}, "on_each_pair's_order": {"agree": 5, "disagree": 0, "too_close_to_tell": 5}, "mean_difference": -0.54, "mean_absolute_difference_as_percent_of_the_mean_size": 2.7, "mean_absolute_difference_in_changes_between_members_as_percent_of_their_mean_size": 54.5}, "HSE06 against r²SCAN+rVV10": {"on_each_member's_sign": {"agree": 5, "disagree": 0}, "on_each_pair's_order": {"agree": 8, "disagree": 0, "too_close_to_tell": 2}, "mean_difference": -0.3, "mean_absolute_difference_as_percent_of_the_mean_size": 1.5, "mean_absolute_difference_in_changes_between_members_as_percent_of_their_mean_size": 27.3}}}]}